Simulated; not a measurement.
{"formula": "C16H12K2O6", "space_group": "P2_1/c", "property": "point defect", "of": {"defect": "N on O's site", "site": ["O", "4e", 0.4186, 0.2395, 0.4211]}, "method": {"name": "HSE06 supercell at one k-point, with the atoms held where r²SCAN+rVV10 left them after a search in PBEsol, and corrected for its size", "program": "VASP 6.6.1, with our DFT code for the band gap and the permittivities, and pydefect 0.10.1 for the correction"}, "notes": ["Only the nearest neighbours are listed, so longer bonds may be left out.", "The remaining notes are on the crystal's structure and ground state.", "The gap in r²SCAN+rVV10 is typically 20 to 30% too narrow, by our tests."], "caution": "Some of these results are doubtful; see the notes after them.", "values": {"host_band_gap_eV": 4.7, "stable_charges": [0, -1], "transition_levels": [{"charges": "0/-1", "above_valence_band_eV": 2.73, "below_conduction_band_eV": 1.97}]}, "structure": {"cell": {"a": 18.119, "b": 3.916, "c": 11.206, "beta": 108.36}, "sites": [["K", "4e", 0.0613, 0.1816, 0.1496], ["H", "4e", 0.1917, 0.7118, 0.2439], ["H", "4e", 0.2321, 0.1177, 0.6132], ["H", "4e", 0.3221, 0.5962, 0.7471], ["H", "4e", 0.362, 0.1891, 0.1178], ["H", "4e", 0.4356, 0.6427, 0.5472], ["H", "4e", 0.492, 0.2308, 0.1055], ["C", "4e", 0.1225, 0.7137, 0.9236], ["C", "4e", 0.2022, 0.5956, 0.9281], ["C", "4e", 0.2288, 0.6548, 0.8255], ["C", "4e", 0.2515, 0.0712, 0.5326], ["C", "4e", 0.3015, 0.5457, 0.8263], ["C", "4e", 0.3249, 0.1822, 0.5353], ["C", "4e", 0.3492, 0.1301, 0.4304], ["C", "4e", 0.4678, 0.068, 0.0228], ["O", "4e", 0.0805, 0.6559, 0.3218], ["O", "4e", 0.1012, 0.674, 0.0197], ["O", "4e", 0.4186, 0.2395, 0.4211]], "relaxed_in": "r²SCAN+rVV10", "starting_structure": "a measured one from the Crystallography Open Database"}, "ground_state": {"method": "r²SCAN+rVV10", "program": "our DFT code", "energy_above_hull_meV_per_atom": 178, "magnetic_order": "none"}, "notes_on_the_results": {"notes": ["Charges from +1 to −1 were calculated, in a supercell of 216 atoms whose images lie 11.2 Å apart. There, at one mean-value k-point, away from Γ, VASP relaxed eleven defect structures with PBEsol, and then, with r²SCAN+rVV10, the best at each charge that the defect held. A relaxation stops, often at its first step in the second functional, once it is predicted to gain under 4 meV more in the first or 8 meV in the second, and that gain is counted. One that runs out of steps may have up to 50 meV left. The size correction (after Kumagai and Oba) uses a static permittivity of 3.1 to 4.4 by axis. Of three sites it is on the one that is lowest at a charge of −1, by 2.38 and 2.46 eV in PBEsol. Its other charges were started only there, and on another site its levels may differ.", "VASP then ran HSE06 on three of the defect's structures and on the perfect cell, with the atoms held. Those are the states that were stable in r²SCAN or might become so, and the hybrid hasn't tested any other charge. The valence-band top is the perfect cell's highest level, moved by r²SCAN's step from its k-point to the true top, and the gap of 4.7 eV is HSE06's by our DFT code.", "As the Fermi level rises through the gap, the defect's charge goes from 0 to −1. (0/−1) lies 2.73 eV above the valence-band top and 1.97 eV below the conduction-band bottom. No positive state was found to be stable in the gap (though the crossing (+1/0) lies only 0.15 eV inside the valence band).", "Counting from the valence-band top, the study from r²SCAN+rVV10's energies, in the same gap, has (+1/0) at 0.04 eV; (0/−1) at 2.66 eV.", "At a charge of −1, it has 2 C at 1.33 to 1.44 Å, where O had 2 C at 1.36 to 1.42 Å. At a charge of 0, with one unpaired electron and 37% of the atoms' spin on one N, it has 2 C at 1.34 to 1.44 Å, where O had 2 C at 1.36 to 1.42 Å.", "At a charge of +1, HSE06 leaves a force of 0.8 eV/Å, net of any in the perfect cell, on an atom of a localised state that misses being stable by 0.15 eV, so that state might gain up to some tenths of an eV by relaxing.", "HSE06 often makes so wide a gap too narrow, by a few tenths of an eV or, in the widest, by over 2 eV, so levels may lie further from one edge or both than is given, and one just inside the true gap may be missed."], "on_the_method": {"known_error": "Only two deep acceptors' levels were checked, which were 0.06 and 0.13 eV deeper than measured."}}, "run_times": {"this_property": ["Our DFT code, r²SCAN single point, 2 runs (72 atoms): 9 s (18 k-points) and 20 s (60 k-points) on 16 vCPUs (AMD EPYC).", "Our DFT code, r²SCAN single point with band energies, 3 runs (72 atoms): from 15 s (18 k-points, bands at 11 k-points) to 22 s (18 k-points, bands at 37 k-points) on 16 vCPUs (AMD EPYC), summing to 52 s.", "Our DFT code, HSE06 single point with band energies (72 atoms, 10 k-points, bands at 1 k-point): 3.0 min on 32 vCPUs (AMD EPYC).", "Our DFT code, r²SCAN DFPT Γ-point phonons, permittivity and Born charges with their ground state (72 atoms, 18 k-points, further k-points of its own for the field's response): 4.6 min on 16 vCPUs (AMD EPYC).", "pydefect, finite-size charge corrections, 13 runs: 3 to 5 s each on 4 vCPUs (AMD EPYC), summing to 52 s.", "Its runs, timed or not, include those on the perfect crystal, and the semilocal search for the defect's structures."]}}